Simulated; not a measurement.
{"formula": "Ba2La2MgTi3O12", "space_group": "P-3", "property": "refractive index and optical absorption", "method": {"name": "r²SCAN by independent particles, moved to HSE06's gap, without excitons, local fields, phonons or spin–orbit coupling", "program": "dft", "known_error": "In our tests on 54 crystals with direct gaps over 1.2 eV, it missed the refractive index measured below the gap by 3% on average, while Abbe numbers were about a quarter too high, and absorption near the edge was often only half the measured."}, "notes": ["r²SCAN misplaces the f levels of La, so the transitions from or to them are unreliable.", "The onsets share the error of HSE06's gap. In our tests on 25 oxides of early transition metals to which it gave 2 to 4 eV, HSE06 missed the measured gap, mostly an edge of absorption, by 0.4 eV on average, and was usually too wide.", "The remaining notes are on the crystal's structure and ground state.", "The gap in r²SCAN is typically 20 to 30% too narrow, by our tests."], "structure": {"cell": {"a": 5.627, "c": 27.26}, "sites": [["Ba", "2c", 0, 0, 0.3728], ["Ba", "2d", "1/3", "2/3", 0.2885], ["Ba", "2d", "1/3", "2/3", 0.5423], ["La", "2c", 0, 0, 0.1228], ["La", "2d", "1/3", "2/3", 0.0408], ["La", "2d", "1/3", "2/3", 0.7948], ["Mg", "1a", 0, 0, 0], ["Mg", "2d", "1/3", "2/3", 0.1638], ["Ti", "1b", 0, 0, 0.5], ["Ti", "2c", 0, 0, 0.2444], ["Ti", "2d", "1/3", "2/3", 0.4152], ["Ti", "2d", "1/3", "2/3", 0.6696], ["Ti", "2d", "1/3", "2/3", 0.9179], ["O", "6g", 0.001, 0.4963, 0.3729], ["O", "6g", 0.0116, 0.4368, 0.8774], ["O", "6g", 0.0955, 0.314, 0.2043], ["O", "6g", 0.1009, 0.7564, 0.9585], ["O", "6g", 0.1551, 0.3421, 0.7126], ["O", "6g", 0.1651, 0.8321, 0.4576]], "relaxed_in": "r²SCAN", "starting_structure": "a calculated one from the Materials Project"}, "values": {"refractive_index_at_long_wavelengths": 2.22, "electronic_permittivity": 4.91, "refractive_index_at_589_nm": 2.29, "refractive_index_at_589_nm_by_polarisation": {"across c": 2.3, "along c": 2.28}, "birefringence_at_long_wavelengths": 0.014, "birefringence_at_589_nm": 0.013, "abbe_number": 21, "onset_of_direct_absorption_at_1_per_μm_eV": 3.56, "onset_above_band_gap_eV": 0.09, "onset_of_direct_absorption_at_10_per_μm_eV": 4.16, "direct_absorption_at_589_nm_per_μm": 0, "efficiency_of_an_ideal_solar_cell_0.5_μm_thick_by_direct_absorption_percent": 1.1}, "ground_state": {"method": "r²SCAN", "program": "dft", "energy_above_hull_meV_per_atom": 9, "magnetic_order": "none"}, "notes_on_the_results": {"notes": ["Every transition is moved up by 1.05 eV, which makes the least direct gap 3.47 eV, as in HSE06. That is also its band gap.", "The transition across r²SCAN's least direct gap, at Γ, is weak: its Kane energy 2|p|²/m is 0.31 eV, as a mean over polarisations (0.13 across c and 0.68 along c). That is summed over the 3 transitions within about 0.03 eV of the lowest. The first transition at that point whose mean Kane energy is 1 eV or more lies 0.11 eV higher.", "The polarisations' onsets lie close together: their spread, from where one reaches 1 per μm to where all do, is 0.05 eV.", "Up to 10 eV, the mean ε₂, smoothed by 0.1 eV, has a peak of 5.8 at 5.8 eV.", "The remaining notes are on the crystal's structure and ground state.", "The crystal's relaxation began in space group P-1 with 60 atoms in the primitive cell, and ended within 0.03 Å of the higher symmetry of space group P-3."]}, "run_times": {"this_property": ["HSE06 single point with band energies (60 atoms, 9 k-points, bands at 7 k-points): 89 s on 32 vCPUs (Intel Xeon).", "r²SCAN single point with independent-particle optics (60 atoms, 25 k-points, 553 bands, k·p interpolation between the k-points): 4.5 min on 16 vCPUs (Intel Xeon).", "r²SCAN single point with independent-particle optics (60 atoms, 25 k-points, 1 k-point for the optics, 229 empty bands): 41 s on 16 vCPUs (AMD EPYC).", "Together these used 2.2 vCPU-hours."]}}